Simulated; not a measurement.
{"formula": "C10H17NO5S", "space_group": "P-1", "property": "refractive index and optical absorption", "method": {"name": "r²SCAN+rVV10 by independent particles, moved to HSE06's gap, without excitons, local fields, phonons or spin–orbit coupling", "program": "dft", "known_error": "In our tests on three crystals of molecules or rare-gas atoms the refractive index was 6 to 9% too high, partly because their relaxed cells are denser than the measured ones."}, "notes": ["The onsets rest on HSE06's gap, which is too narrow in such crystals, and leave out excitons, which lower a real edge and so take back much of that error, or reverse it. In our two tests, that gap lay 0.3 and 0.4 eV above the measured edge of absorption.", "Coordinates of k are in the reciprocal axes of the conventional cell.", "The remaining notes are on the crystal's structure and ground state.", "In a crystal of molecules, the gap in r²SCAN+rVV10 was typically 35 to 45% narrower than by G₀W₀ in our tests."], "caution": "Some of these results are doubtful; see the notes after them.", "values": {"refractive_index_at_long_wavelengths": 1.59, "electronic_permittivity": 2.54, "refractive_index_at_589_nm": 1.61, "refractive_index_at_589_nm_by_polarisation": {"at 36° from a": 1.59, "at 36° from b": 1.6, "at 54° from b": 1.63}, "birefringence_at_long_wavelengths": 0.046, "birefringence_at_589_nm": 0.048, "abbe_number": 70, "onset_of_direct_absorption_at_1_per_μm_eV": 6.49, "onset_above_band_gap_eV": 0.23, "onset_of_direct_absorption_at_10_per_μm_eV": 7.27, "direct_absorption_at_589_nm_per_μm": 0, "efficiency_of_an_ideal_solar_cell_0.5_μm_thick_by_direct_absorption_percent": 0.0}, "structure": {"cell": {"a": 7.513, "b": 8.604, "c": 9.879, "alpha": 76.01, "beta": 77.97, "gamma": 69.75}, "sites": [["C", "2i", -0.0008, 0.1143, 0.26], ["C", "2i", 0.1127, 0.7686, 0.8571], ["C", "2i", 0.1714, 0.9762, 0.2055], ["C", "2i", 0.2356, 0.739, 0.4291], ["C", "2i", 0.297, 0.8735, 0.3177], ["C", "2i", 0.3333, 0.4041, 0.1267], ["C", "2i", 0.3621, 0.4631, 0.2477], ["C", "2i", 0.401, 0.967, 0.3688], ["C", "2i", 0.4022, 0.6897, 0.3185], ["C", "2i", 0.4247, 0.0047, 0.7296], ["H", "2i", 0.0221, 0.7043, 0.9344], ["H", "2i", 0.0449, 0.1904, 0.3117], ["H", "2i", 0.0918, 0.9459, 0.6585], ["H", "2i", 0.1085, 0.7119, 0.4194], ["H", "2i", 0.1205, 0.8935, 0.1655], ["H", "2i", 0.1625, 0.8381, 0.9128], ["H", "2i", 0.2371, 0.6723, 0.8157], ["H", "2i", 0.2439, 0.5066, 0.0581], ["H", "2i", 0.2566, 0.0329, 0.1156], ["H", "2i", 0.2645, 0.7214, 0.5355], ["H", "2i", 0.2681, 0.3041, 0.1649], ["H", "2i", 0.3018, 0.0899, 0.387], ["H", "2i", 0.3938, 0.4107, 0.5411], ["H", "2i", 0.3915, 0.8995, 0.7097], ["H", "2i", 0.4472, 0.8992, 0.4705], ["H", "2i", 0.4403, 0.9827, 0.8408], ["H", "2i", 0.4716, 0.3548, 0.0642], ["O", "2i", 0.0583, 0.4311, 0.7049], ["O", "2i", 0.2518, 0.1468, 0.703], ["O", "2i", 0.2751, 0.2813, 0.8881], ["O", "2i", 0.3712, 0.6218, 0.211], ["O", "2i", 0.3815, 0.3785, 0.3648], ["N", "2i", 0.4072, 0.3856, 0.6462], ["S", "2i", 0.2364, 0.318, 0.7459]], "relaxed_in": "r²SCAN+rVV10", "starting_structure": "a measured one from the Crystallography Open Database"}, "ground_state": {"method": "r²SCAN+rVV10", "program": "dft", "energy_above_hull_meV_per_atom": 204, "magnetic_order": "none"}, "notes_on_the_results": {"notes": ["Every transition is moved up by 1.21 eV, which makes the least direct gap 6.29 eV, as in HSE06. The band gap in HSE06 is 6.27 eV, and without phonons nothing is absorbed between the two.", "The transition across r²SCAN+rVV10's least direct gap, at the zone-boundary point k = (0, 0.5, 0.5), is forbidden or nearly so: its Kane energy 2|p|²/m is under 0.01 eV. The first transition at that point whose mean Kane energy is 1 eV or more lies 2.17 eV higher.", "Some polarisation reaches 1 per μm at 6.42 eV, but from 6.59 to 7.14 eV none does, and only at 7.28 eV do they all. The first polarisation lies at 30° from b and the last nearly perpendicular to the ab plane, 66° apart. In between, the strongest absorption falls back to 0.00 per μm, at 6.86 eV.", "Up to 13 eV, the mean ε₂, smoothed by 0.1 eV, has peaks of 0.31 at 7.3 eV and 1.1 at 8.8 eV.", "A weaker band lies below the main absorption, and the onset at 1 per μm may be either's.", "The remaining notes are on the crystal's structure and ground state.", "Its volume ends 6% smaller than in the measured structure from which it began. The calculation leaves out thermal and zero-point expansion."]}, "run_times": {"this_property": ["HSE06 single point with band energies (68 atoms, 12 k-points, bands at 7 k-points): 28 s on 16 vCPUs (AMD EPYC).", "r²SCAN+rVV10 single point with independent-particle optics (68 atoms, 36 k-points, 248 bands, k·p interpolation between the k-points): 45 s on 16 vCPUs (AMD EPYC).", "r²SCAN+rVV10 single point with independent-particle optics (68 atoms, 36 k-points, 1 k-point for the optics, 104 empty bands): 32 s on 16 vCPUs (AMD EPYC).", "Together these used 28 vCPU-minutes."]}}